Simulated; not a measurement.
{"material": "amorphous SiO₂/largely crystalline HfO₂ with an oxide layer of 50% Sn and 50% Sr", "family": "dipole layers between amorphous silica and largely crystalline hafnia", "design": {"dopant": "Sr", "codopant": "Sn", "share": 50}, "added_cations_1e14_per_cm2": {"Sn": 3.63, "Sr": 3.63}, "method": "Learned potentials made this structure. NEP89 quenched the two films, and PET-MAD relaxed them, and then, with every mass set to 25 u, melted the middle of the stack at 5000 K, held it at 3200 K for 4.5 ps, cooled it to 1400 K in 9 ps and then to 100 K, and relaxed it. r²SCAN at 500 eV (PAW, Γ point, dipole correction) then relaxed it for up to 12 steps, towards 0.12 eV/Å. Atoms tagged 0 stayed where the potentials put them, and those tagged 2 moved as one body. The undoped stacks' and crystalline oxides' values were calculated beforehand in the DFT code, with the same PAW files. A threshold shift is the vacuum step of a blank, which is the same stack with a layer of HfO₂, less this stack's.", "check_against_measurements": "This method missed its check: for six elements, differences between mean shifts were 0.32 V off, where 0.25 was allowed and predicting no change gives 0.44. That supports a large change's direction, and not its size. The other quantities are unchecked. No measured shift was compared for Sn. Measured with Sr alone, in other stacks: the most negative of five caps of unknown dose (Kirsch et al., Applied Physics Letters, 2008), whose shifts were 0.25 to 0.6 V in size (Sivasubramani et al., VLSI Symposium 2007).", "limits": "There is no silicon channel, gate metal or fixed charge, and the layer was put at the interface by hand. The potentials have no explicit long-range electrostatics. PET-MAD's energies favour large dipoles more than r²SCAN's do, so it probably exaggerates differences between layers. The slab's free faces can set its gap. The melt's height is fixed by an assumed volume for each oxide, which the added thickness mostly repeats.", "note": "This is one small glass. Its step scatters from glass to glass by 0.6 to 1.2 V, depending on the layer, so only the mean of many is a prediction. A state's shares are as the DFT code divides it among the atoms, and another division would give other shares.", "zero_of_the_shifts": "The blank only adds HfO₂ to HfO₂, which should shift nothing, yet its vacuum step lies 0.26 ± 0.05 V from that of the stack with no layer, for an unknown cause. So the zero of these shifts is unsure by about that much, and those from the blank were mostly more negative than the measured ones.", "threshold_shift_of_all_cells_V": {"mean": -0.624, "standard_error": 0.077, "cells": 123, "mean_from_the_stack_with_no_layer": -0.378}, "r2SCAN": {"vacuum_step_hafnia_less_silica_eV": -0.524, "slab_gap_eV": 2.1, "highest_filled_state_shares": {"O": 0.96, "Si": 0.01, "Hf": 0.01, "Sn": 0.01, "Sr": 0.01}, "lowest_empty_state_shares": {"O": 0.59, "Si": 0.02, "Hf": 0.04, "Sn": 0.33, "Sr": 0.02}, "threshold_shift_V": -1.267, "largest_force_left_eV_per_angstrom": 0.863, "dopants": {"Sn": {"effective_coordination_number": 4.54, "oxygen_bond_angstrom": 2.007, "share_of_its_oxygens_on_Si": 0.38, "share_of_its_oxygens_on_Hf": 0.62}, "Sr": {"effective_coordination_number": 5.19, "oxygen_bond_angstrom": 2.509, "share_of_its_oxygens_on_Si": 0.45, "share_of_its_oxygens_on_Hf": 0.5}}, "Si_O_Si_bridges": 44, "oxygens_on_one_Si": 9, "O_O_bonds": 0}, "structure_from_the_learned_potentials": {"cell_angstrom": [10.5, 10.5, 29.0], "elements": "O O Si O Si O Si O O O O Si O Si O O Si O O O O O O Si O O O O Si O O O Si Si Si O O Si O O Si O Si O O Si Si O O Si O Si Si O Si Si O O O O O O O O O O O Si O O Si Si Hf O O Hf O Hf Hf O O O O O O Hf O Hf O O O O O Hf Hf O Hf Hf O O Hf Hf O O Hf Hf Hf O O Hf O Hf O O O O O O Hf Hf O O O Hf O Hf O O O O O O O O O O O O Hf O O O Hf Hf Sn O Sr O Sn Sn O Sn O O O Sr O Sr O O O Sr O O", "tags": "11100011000100101010111111001111011110100100110001010000101110011011010122222211221222221121222212211121121121211122221212121121112111112112112111111111111111111111", "positions_angstrom": [[8.043, 3.228, 10.792], [3.415, 5.567, 9.951], [0.664, 6.109, 10.976], [10.055, 2.446, 9.02], [4.059, 4.326, 6.07], [10.076, 6.903, 7.861], [3.313, 6.585, 11.205], [9.06, 3.805, 13.424], [9.13, 8.247, 5.983], [6.52, 6.773, 7.824], [8.006, 0.011, 5.915], [4.536, 9.19, 10.7], [5.602, 4.932, 6.004], [1.937, 6.441, 5.762], [1.104, 7.189, 9.803], [5.473, 0.71, 6.652], [5.979, 5.459, 11.968], [7.048, 4.171, 8.056], [7.293, 6.468, 11.969], [9.766, 10.467, 7.768], [8.85, 0.332, 10.213], [5.504, 8.234, 9.845], [1.87, 1.568, 10.345], [3.283, 1.479, 9.532], [4.085, 2.907, 9.714], [9.8, 6.798, 11.613], [3.003, 5.303, 5.224], [2.064, 6.485, 7.387], [8.787, 0.004, 11.817], [9.912, 1.274, 18.195], [1.74, 3.644, 9.039], [3.238, 1.956, 15.017], [3.913, 1.186, 6.496], [8.41, 6.676, 10.786], [7.388, 4.249, 9.699], [4.029, 0.118, 10.109], [0.342, 4.598, 10.667], [9.46, 9.825, 6.278], [6.037, 4.76, 10.501], [7.665, 1.368, 8.109], [1.809, 9.397, 6.019], [8.071, 7.948, 9.864], [6.841, 5.403, 7.001], [6.835, 9.361, 8.028], [7.554, 9.506, 12.344], [0.685, 2.951, 10.135], [6.793, 7.977, 8.883], [0.389, 10.054, 5.494], [3.007, 0.001, 5.786], [6.202, 9.594, 13.287], [3.948, 2.685, 5.777], [3.233, 4.193, 9.085], [1.074, 7.456, 8.222], [0.328, 6.162, 5.457], [9.141, 1.09, 8.784], [9.542, 6.713, 6.335], [4.498, 0.16, 16.41], [3.537, 4.511, 7.55], [6.274, 8.385, 14.35], [2.983, 9.817, 14.416], [8.434, 5.488, 9.727], [3.166, 1.264, 7.942], [1.465, 8.93, 7.582], [10.493, 2.427, 11.585], [5.001, 9.52, 12.194], [2.218, 7.992, 5.257], [10.078, 9.751, 12.342], [8.998, 2.817, 12.118], [8.254, 5.712, 6.221], [3.235, 8.212, 10.909], [6.946, 0.243, 7.158], [3.022, 0.399, 15.558], [9.865, 8.911, 23.339], [2.861, 2.414, 21.77], [8.11, 4.818, 23.766], [8.114, 1.004, 22.251], [9.859, 2.416, 21.767], [4.612, 1.004, 22.254], [8.029, 5.314, 18.202], [8.181, 8.996, 19.842], [2.862, 7.662, 21.754], [1.113, 10.056, 23.771], [7.996, 6.468, 20.055], [8.116, 10.06, 23.772], [9.863, 5.134, 21.951], [6.364, 8.913, 23.343], [6.362, 10.389, 21.962], [1.115, 6.25, 22.234], [6.273, 4.069, 17.93], [8.026, 1.292, 20.052], [4.61, 10.059, 23.776], [1.131, 9.053, 19.886], [9.868, 7.662, 21.751], [2.864, 3.667, 23.352], [6.362, 3.67, 23.347], [8.111, 2.374, 23.723], [4.651, 5.275, 18.419], [9.861, 3.668, 23.349], [9.864, 10.388, 21.955], [4.491, 4.913, 15.73], [2.765, 2.777, 19.692], [9.916, 7.854, 19.603], [4.614, 2.372, 23.727], [3.224, 6.677, 17.909], [4.598, 10.477, 18.619], [1.113, 1.003, 22.249], [9.833, 2.723, 19.567], [1.032, 3.773, 19.556], [1.113, 7.614, 23.71], [1.237, 0.054, 18.561], [1.113, 4.812, 23.767], [8.164, 10.456, 18.483], [1.595, 0.331, 16.424], [8.109, 3.841, 19.72], [6.363, 5.135, 21.946], [8.116, 7.62, 23.705], [6.358, 2.415, 21.767], [2.865, 5.132, 21.953], [2.864, 7.836, 19.623], [8.114, 6.253, 22.232], [1.017, 4.225, 15.544], [4.614, 4.816, 23.768], [9.458, 3.912, 17.523], [2.863, 8.911, 23.342], [1.11, 1.313, 20.164], [6.377, 7.878, 19.642], [1.109, 2.369, 23.724], [3.076, 3.934, 17.8], [4.614, 8.982, 20.003], [9.997, 9.398, 17.95], [6.365, 7.665, 21.753], [6.237, 6.612, 17.987], [8.075, 10.416, 16.36], [2.936, 1.323, 18.375], [9.523, 6.68, 18.04], [9.994, 1.672, 15.252], [4.617, 7.619, 23.705], [7.98, 5.348, 15.807], [6.36, 2.708, 19.594], [2.863, 10.387, 21.958], [7.263, 2.728, 15.507], [4.792, 1.275, 20.143], [4.614, 6.251, 22.232], [9.522, 3.502, 15.427], [6.364, 4.446, 15.171], [6.302, 9.337, 18.143], [1.803, 10.215, 12.267], [10.354, 8.63, 15.092], [2.865, 3.655, 15.865], [10.109, 10.312, 15.892], [2.948, 9.294, 18.144], [6.444, 0.95, 15.899], [6.364, 1.337, 17.971], [4.619, 6.327, 12.126], [1.924, 6.278, 12.007], [4.581, 8.05, 16.07], [8.388, 1.39, 12.59], [1.004, 5.461, 17.795], [4.574, 3.809, 19.86], [6.07, 4.473, 13.231], [6.021, 0.521, 14.043], [8.72, 7.669, 13.865], [1.132, 6.584, 20.029], [4.633, 6.464, 20.094]]}, "structure_after_r2SCAN": {"cell_angstrom": [10.5, 10.5, 29.0], "elements": "O O Si O Si O Si O O O O Si O Si O O Si O O O O O O Si O O O O Si O O O Si Si Si O O Si O O Si O Si O O Si Si O O Si O Si Si O Si Si O O O O O O O O O O O Si O O Si Si Hf O O Hf O Hf Hf O O O O O O Hf O Hf O O O O O Hf Hf O Hf Hf O O Hf Hf O O Hf Hf Hf O O Hf O Hf O O O O O O Hf Hf O O O Hf O Hf O O O O O O O O O O O O Hf O O O Hf Hf Sn O Sr O Sn Sn O Sn O O O Sr O Sr O O O Sr O O", "tags": "11100011000100101010111111001111011110100100110001010000101110011011010122222211221222221121222212211121121121211122221212121121112111112112112111111111111111111111", "positions_angstrom": [[8.001, 3.22, 10.597], [3.368, 5.584, 9.932], [0.606, 6.162, 10.992], [10.055, 2.446, 9.02], [4.059, 4.326, 6.07], [10.076, 6.903, 7.861], [3.266, 6.602, 11.176], [8.979, 4.087, 13.111], [9.13, 8.247, 5.983], [6.52, 6.773, 7.824], [8.006, 0.011, 5.915], [4.488, 9.146, 10.543], [5.602, 4.932, 6.004], [1.937, 6.441, 5.762], [1.053, 7.248, 9.813], [5.473, 0.71, 6.652], [5.922, 5.501, 11.948], [7.048, 4.171, 8.056], [7.222, 6.535, 12.007], [9.766, 10.467, 7.768], [9.001, 0.321, 10.269], [5.371, 8.16, 9.645], [1.847, 1.621, 10.313], [3.266, 1.512, 9.52], [4.064, 2.932, 9.714], [9.772, 6.893, 11.637], [3.003, 5.303, 5.224], [2.064, 6.485, 7.387], [8.764, 0.21, 11.902], [9.82, 1.53, 17.654], [1.716, 3.683, 9.022], [3.158, 2.213, 14.452], [3.913, 1.186, 6.496], [8.357, 6.753, 10.858], [7.345, 4.344, 9.667], [3.948, 0.11, 10.073], [0.313, 4.659, 10.634], [9.46, 9.825, 6.278], [6.0, 4.862, 10.451], [7.665, 1.368, 8.109], [1.809, 9.397, 6.019], [8.007, 8.02, 9.925], [6.841, 5.403, 7.001], [6.835, 9.361, 8.028], [7.698, 9.532, 12.324], [0.654, 3.004, 10.113], [6.793, 7.977, 8.883], [0.389, 10.054, 5.494], [3.007, 0.001, 5.786], [6.23, 9.592, 13.088], [3.948, 2.685, 5.777], [3.212, 4.211, 9.079], [1.074, 7.456, 8.222], [0.328, 6.162, 5.457], [9.141, 1.09, 8.784], [9.542, 6.713, 6.335], [4.392, 0.373, 15.832], [3.537, 4.511, 7.55], [6.157, 8.468, 14.219], [2.934, 10.048, 13.828], [8.393, 5.577, 9.775], [3.166, 1.264, 7.942], [1.465, 8.93, 7.582], [10.424, 2.485, 11.53], [5.135, 9.36, 11.95], [2.218, 7.992, 5.257], [10.061, 10.301, 12.753], [8.917, 2.96, 11.964], [8.254, 5.712, 6.221], [3.17, 8.215, 10.827], [6.946, 0.243, 7.158], [2.963, 0.656, 14.973], [9.766, 9.184, 22.742], [2.763, 2.687, 21.174], [8.012, 5.091, 23.169], [8.015, 1.276, 21.654], [9.761, 2.689, 21.171], [4.514, 1.276, 21.657], [7.953, 5.594, 17.724], [8.108, 9.261, 19.268], [2.763, 7.934, 21.157], [1.014, 10.328, 23.174], [7.927, 6.75, 19.49], [8.018, 10.333, 23.175], [9.765, 5.407, 21.354], [6.265, 9.185, 22.746], [6.263, 10.661, 21.365], [1.016, 6.522, 21.637], [6.106, 4.271, 17.186], [7.924, 1.534, 19.458], [4.511, 10.332, 23.18], [1.054, 9.337, 19.303], [9.77, 7.935, 21.154], [2.765, 3.94, 22.755], [6.264, 3.943, 22.75], [8.012, 2.647, 23.126], [4.511, 5.543, 17.86], [9.763, 3.941, 22.753], [9.766, 10.661, 21.359], [4.299, 5.176, 15.274], [2.664, 2.991, 19.093], [9.84, 8.137, 19.011], [4.516, 2.645, 23.13], [3.092, 6.907, 17.341], [4.494, 10.698, 18.007], [1.014, 1.276, 21.653], [9.73, 2.986, 18.999], [0.941, 4.02, 19.027], [1.014, 7.886, 23.113], [1.108, 0.298, 17.914], [1.015, 5.085, 23.171], [8.163, 10.675, 17.866], [1.515, 0.487, 15.762], [7.92, 4.091, 19.16], [6.264, 5.408, 21.349], [8.017, 7.892, 23.108], [6.26, 2.687, 21.17], [2.766, 5.405, 21.357], [2.756, 8.105, 19.042], [8.015, 6.525, 21.635], [0.894, 4.44, 15.054], [4.516, 5.089, 23.171], [9.405, 4.136, 17.116], [2.764, 9.183, 22.745], [1.039, 1.558, 19.552], [6.288, 8.159, 19.056], [1.01, 2.642, 23.127], [2.939, 4.167, 17.271], [4.512, 9.243, 19.406], [9.919, 9.615, 17.384], [6.266, 7.938, 21.156], [6.17, 6.79, 17.487], [8.091, 10.481, 15.712], [2.828, 1.566, 17.722], [9.405, 6.926, 17.447], [9.963, 1.853, 14.812], [4.518, 7.892, 23.108], [7.868, 5.473, 15.46], [6.252, 2.902, 19.024], [2.764, 10.66, 21.361], [7.278, 2.81, 15.09], [4.662, 1.523, 19.531], [4.515, 6.524, 21.636], [9.422, 3.627, 15.074], [6.207, 4.474, 15.1], [6.242, 9.592, 17.577], [1.683, 10.126, 11.85], [10.489, 8.525, 14.754], [2.734, 3.877, 15.337], [10.114, 10.367, 14.972], [2.847, 9.515, 17.524], [6.424, 1.035, 15.397], [6.292, 1.552, 17.383], [4.56, 6.382, 12.105], [1.889, 6.311, 12.002], [3.999, 8.211, 15.358], [8.202, 1.598, 12.479], [0.907, 5.705, 17.271], [4.515, 4.056, 19.254], [5.989, 4.448, 13.127], [5.926, 0.592, 13.589], [8.473, 7.481, 14.181], [1.028, 6.857, 19.434], [4.509, 6.734, 19.508]]}, "run_times": ["melt and quench of 2 cells with the learned potential PET-MAD, 64 runs (164 atoms): 2,154 to 6,388 s each on 4 vCPUs (AMD EPYC, Intel Xeon).", "r²SCAN relaxation, 127 runs (164 atoms): 113 to 1,072 s each on 16 vCPUs (AMD EPYC, Intel Xeon).", "HSE06 single point, 3 runs (164 atoms): 432 to 1,224 s each on 16 vCPUs (AMD EPYC, Intel Xeon)."]}